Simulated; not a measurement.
{"formula": "RbK3(NO3)4", "space_group": "R32", "property": "refractive index and optical absorption", "method": {"name": "r²SCAN by independent particles, moved to HSE06's gap, without excitons, local fields, phonons or spin–orbit coupling", "program": "dft", "known_error": "In our tests on 54 crystals with direct gaps over 1.2 eV, it missed the refractive index measured below the gap by 3% on average, while Abbe numbers were about a quarter too high, and absorption near the edge was often only half the measured."}, "notes": ["Local fields, which are strong in a molecule or a molecular ion, would lower the index most along its bonds, and can halve the birefringence.", "The nitrate ion also absorbs light near 4.1 eV, by an excitation within the ion, which a band gap leaves out (in water at 303 nm: Holliman et al., 2017, Sci. Rep. 7, 11105).", "Coordinates of k are in the reciprocal axes of the conventional cell.", "The remaining notes are on the crystal's structure and ground state.", "The gap in r²SCAN is typically 20 to 30% too narrow, by our tests."], "caution": "Some of these results are doubtful; see the notes after them.", "values": {"refractive_index_at_long_wavelengths": 1.48, "electronic_permittivity": 2.18, "refractive_index_at_589_nm": 1.49, "refractive_index_at_589_nm_by_polarisation": {"across c": 1.57, "along c": 1.33}, "birefringence_at_long_wavelengths": 0.226, "birefringence_at_589_nm": 0.243, "abbe_number": 43, "onset_of_direct_absorption_at_1_per_μm_eV": 5.62, "onset_above_band_gap_eV": 0.51, "onset_of_direct_absorption_at_10_per_μm_eV": 6.65, "direct_absorption_at_589_nm_per_μm": 0, "efficiency_of_an_ideal_solar_cell_0.5_μm_thick_by_direct_absorption_percent": 0.0}, "structure": {"cell": {"a": 11.274, "c": 9.78}, "sites": [["Rb", "3a", 0, 0, 0], ["K", "9d", 0.5137, 0, 0], ["N", "3b", 0, 0, 0.5], ["N", "9e", 0.4859, 0, 0.5], ["O", "9e", 0.5971, 0, 0.5], ["O", "9e", 0.8889, 0, 0.5], ["O", "18f", 0.0418, 0.2226, 0.8246]], "relaxed_in": "r²SCAN", "starting_structure": "a calculated one from the Alexandria database"}, "ground_state": {"method": "r²SCAN", "program": "dft", "energy_above_hull_meV_per_atom": 31, "magnetic_order": "none"}, "notes_on_the_results": {"notes": ["Every transition is moved up by 1.48 eV, which makes the least direct gap 5.21 eV, as in HSE06. The band gap in HSE06 is 5.11 eV, and without phonons nothing is absorbed between the two.", "The transition across r²SCAN's least direct gap, at the zone-boundary point k = (0, 1, 0.5), is forbidden or nearly so: its Kane energy 2|p|²/m is under 0.01 eV. The first transition at that point whose mean Kane energy is 1 eV or more lies 1.41 eV higher.", "Direct absorption that is under 1 per μm, but can still matter in a thick piece, begins at the least direct gap of 5.21 eV.", "Some polarisation reaches 1 per μm at 5.61 eV, but from 5.80 to 6.58 eV none does, and only at 6.96 eV do they all. By axis, it is first reached at 5.61 eV across c and 6.96 eV along c. In between, the strongest absorption falls back to 0.00 per μm, at 6.05 eV.", "Up to 12 eV, the mean ε₂, smoothed by 0.1 eV, has a peak of 6.9 at 7.2 eV.", "A weaker band lies below the main absorption, and the onset at 1 per μm may be either's.", "The onsets share the error of HSE06's gap. In our tests on crystals other than halides to which it gave 4 to 6 eV, HSE06 missed 14 measured band gaps by 0.4 eV on average, nearly always too narrow, and 28 edges of absorption by as much, either way."]}, "run_times": {"this_property": ["HSE06 single point with band energies (20 atoms, 3×3×3 k-mesh, bands at 3 k-points): 33 s on 16 vCPUs (Intel Xeon).", "r²SCAN single point with independent-particle optics (20 atoms, 54 k-points, 136 bands, k·p interpolation between the k-points): 2.0 min on 4 vCPUs (Intel Xeon).", "r²SCAN single point with independent-particle optics (20 atoms, 54 k-points, 1 k-point for the optics, 39 empty bands): 48 s on 4 vCPUs (Intel Xeon).", "Together these used 20 vCPU-minutes."]}}